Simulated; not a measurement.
{"formula": "Ti2V2Co", "space_group": "I4/mmm", "property": "altermagnetism and spin splitting", "method": {"name": "r²SCAN", "program": "dft", "known_error": "Its classing of a given order agreed with a second analysis for all 137 antiferromagnets in our tests, so it is as sure as the calculated order and structure."}, "notes": ["The remaining notes are on the crystal's structure and ground state.", "r²SCAN puts the magnetic metals Cr, Fe and Co too low in energy beside many of their compounds, so one that has been made can seem unstable, most of all where that element is among its competing phases.", "r²SCAN can give a metal moments that are too large, or that the real one lacks, and can choose the wrong order."], "caution": "The crystal's structure or ground state is in some doubt; see the notes after the results.", "values": {"is_altermagnet": false, "largest_spin_moment_within_a_sphere_μB": 1.19}, "structure": {"cell": {"a": 3.028, "c": 15.175}, "sites": [["Ti", "4e", 0, 0, 0.4024], ["V", "4e", 0, 0, 0.2071], ["Co", "2a", 0, 0, 0]], "relaxed_in": "r²SCAN", "starting_structure": "a calculated one from the Alexandria database"}, "ground_state": {"method": "r²SCAN", "program": "dft", "energy_above_hull_meV_per_atom": 18, "magnetic_order": "antiferromagnetic", "kind_of_order_is_decided_in_this_method": false}, "notes_on_the_results": {"notes": ["In the calculated order, spins are parallel out to 6.77 Å, and opposed in all of the Co–Co pairs at 7.88 Å and in none at 8.56 Å. The real crystal's pattern can be another.", "It isn't an altermagnet, since a translation takes one spin's atoms to the other's, which makes the two spins' bands the same at every k-point. None of the orders that were searched is one.", "The remaining notes are on the crystal's structure and ground state.", "The magnetic order is undecided, since the lowest states are too close to rank with confidence."]}}